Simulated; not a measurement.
{"what": "Modifying a surface, as before an etch: O replaced by S, on bare amorphous HfO₂", "coverage": "12 exchanges in the cell, which is 10.0 per nm²", "series": "The coverage changes, through 1, 3, 6, 9 and 12 in the cell.", "method": "Plane-wave PAW DFT in our DFT code, with a smooth cutoff centred on 570 eV, a Γ-centred 2×2 mesh, a dipole correction, and Gaussian smearing of 0.02 eV, extrapolated to zero. Slabs and gases were relaxed in r²SCAN+rVV10. RPBE, rev-vdW-DF2 and HSE06 are single points on the r²SCAN+rVV10 structures and lattice, and of those only rev-vdW-DF2 has dispersion. The cell keeps the untreated lattice, so a modified layer can be strained. Energies have no zero-point, thermal or spin–orbit terms, and none is a barrier. Each slab's energy had a search for lower electronic states, spin-polarised ones included (a lighter one in HSE06). Each gas is the lowest of a few shapes, in each functional's own lowest spin, which needn't be the measured ground state.", "starting_surface": "Hf₂₈H₆O₅₉, over 119.5 Å². The slab was cut from a glass that the learned potential PET-MAD-S 1.6 quenched from the melt, and that r²SCAN+rVV10 relaxed to zero stress. Its lower part is held, and carries three split water molecules. That potential placed the water, and annealed the slab, and r²SCAN+rVV10 then chose among several forms. This is one patch of 1.2 nm² of one glass, whose sites differ from each other and from other patches'.", "search": "Basin hopping with short anneals, on the learned potentials PET-MAD-XS and PET-MAD-S (1.6), which have no spin, tried 12,773 structures, with the added atoms on the surface, in its bonds and beneath it. From the lowest, 400 more were tried on another learned potential. The surface's own atoms could move, but none was added or lost beyond the exchange, which fixes only the net composition. A structure didn't count if a molecule had come off, if two like added atoms had bonded, if one lay among the held atoms, or if it stood over 6 Å above the starting top. DFT calculated 20 of them and relaxed 10, with PET-MAD-S choosing the optimiser's steps. The lowest in this cell needn't be the real surface's form, nor one that it can reach.", "known_errors": "This surface's values haven't been checked against measurements. On elemental metals, r²SCAN+rVV10 overbound 14 measured adatoms by a mean 12% of their bonds (0.41 eV), and RPBE erred by 5%. Against nine measured enthalpies of reactions among main-group gases, the bare electronic energies were off by a mean 2% (0.16 eV) in r²SCAN+rVV10, 8% in RPBE, 5% in rev-vdW-DF2 and 2% in HSE06. Against four of tungsten's fluorides, which also lack spin–orbit coupling, r²SCAN+rVV10 overbound by a mean 7% (0.9 eV). Removal energies haven't been checked against measurements, and aren't etch rates. They can jump by several eV between coverages, with how well the hole heals. Of about 1,600 whose remaining atoms another calculation also reached, a fifth were over 10% lower with the rest in its lowest known form. RPBE's removal energies can be far below the others'. In one test each on Si, TiN and HfO₂, relaxing the slabs in RPBE at its own volume raised them by 1, 5 and 19% (up to 0.65 eV), which closed under a fifth of that difference. A second search, twice as hard and from another seed, ended over 0.05 eV a cell above or below the first in 3 of 78 plain overlayers, and in 33 of 76 rebuilt layers. Those 33 differed by a median 3% of the mean reaction energy (0.04 eV), and four by over 10%. On the same structures and one k-point, VASP differed from our DFT code by a mean 0.7% in both 173 reaction energies (0.01 eV) and 100 removal energies (0.03 eV). Lower structures can still have been missed. A rebuilt layer's shift of levels depends on the structure that its search ended in, which all the methods share. In 76 such layers a second search moved it by a mean 22% (0.24 eV) in r²SCAN+rVV10, and by up to 2 eV, with a change of sign. It moved 78 plain overlayers' shifts by a mean 4%, and seven of those by 0.05 to 0.5 eV.", "doubts": ["Some of these results are doubtful; see the notes after them."], "lowest_structure_in_r²SCAN+rVV10": "Back bonds broken in the cell, besides those of the atoms that were exchanged: 2. Added atoms that lie beneath a neighbour: 4. Atoms other than H, N, O, S and halogens that lie over 1.2 Å from the starting places that they best match: 2 Hf (up to 2.3 Å; 1 lifted by over 1.5 Å, and at most 2.1). New bonds among the surface's own atoms: 1 Hf–O.", "reaction_energies_eV (negative is downhill)": [{"reaction": "O(surface) + H₂S(g) → S(surface) + H₂O(g)", "mean_from_the_starting_surface": {"r²SCAN+rVV10": 0.53, "RPBE": 0.54, "rev-vdW-DF2": 0.51, "HSE06": 0.47}, "methods_on_its_sign": "they agree", "mean_from_9_to_12_in_the_cell": {"r²SCAN+rVV10": 0.97, "RPBE": 0.86, "rev-vdW-DF2": 0.86, "HSE06": 0.87}}, {"reaction": "O(surface) + 1/2 S₂(g) → S(surface) + 1/2 O₂(g)", "mean_from_the_starting_surface": {"r²SCAN+rVV10": 2.2, "RPBE": 2.13, "rev-vdW-DF2": 2.17, "HSE06": 2.14}, "methods_on_its_sign": "they agree"}], "the_modified_layer": {"about": "All in r²SCAN+rVV10, as means over each group. For the surface's own atoms, two numbers are the values before and after the modification. Bonds are judged by distance. A back bond joins two of the starting surface's atoms, other than H and terminal groups, and counts as broken once it's 25% longer or another atom has gone into it. ICOHP (more negative for a stronger covalent bond, and not a bond energy) and the bond order ICOBI come from our DFT code's own, still provisional projection, and compare only between bonds of the same elements. Bader's charges are left out where their basins are in doubt. Löwdin's depend on the projection, and show only trends.", "added_atoms": [{"atoms": "4 S, bonded to 2 Hf", "height_over_those_Å": 1.25, "Bader_charge_e": -1.05, "Löwdin_charge_e": -0.38, "S–Hf": {"length_Å": 2.425, "range_Å": [2.37, 2.53], "ICOHP_eV": -5.28, "ICOBI": 1.03}}, {"atoms": "3 S, bonded to 3 Hf", "height_over_those_Å": 1.15, "Bader_charge_e": -1.11, "Löwdin_charge_e": -0.4, "S–Hf": {"length_Å": 2.568, "range_Å": [2.47, 2.65], "ICOHP_eV": -3.8, "ICOBI": 0.67}}, {"atoms": "2 S, bonded to 3 Hf, with at least one of those over 0.6 Å above it", "height_over_those_Å": 0.49, "Bader_charge_e": -1.17, "Löwdin_charge_e": -0.45, "S–Hf": {"length_Å": 2.576, "range_Å": [2.41, 2.66], "ICOHP_eV": -3.8, "ICOBI": 0.66}}, {"atoms": "1 S, bonded to 4 Hf, with at least one of those over 0.6 Å above it", "height_over_those_Å": -0.11, "Bader_charge_e": -1.27, "Löwdin_charge_e": -0.48, "S–Hf": {"length_Å": 2.672, "range_Å": [2.57, 2.81], "ICOHP_eV": -3.02, "ICOBI": 0.48}}, {"atoms": "1 S, bonded to 5 Hf, with at least one of those over 0.6 Å above it", "height_over_those_Å": -0.04, "Bader_charge_e": -1.21, "Löwdin_charge_e": -0.43, "S–Hf": {"length_Å": 2.758, "range_Å": [2.51, 2.88], "ICOHP_eV": -2.5, "ICOBI": 0.42}}, {"atoms": "1 S, bonded to 4 Hf", "height_over_those_Å": 0.85, "Bader_charge_e": -1.15, "Löwdin_charge_e": -0.38, "S–Hf": {"length_Å": 2.646, "range_Å": [2.54, 2.71], "ICOHP_eV": -3.12, "ICOBI": 0.52}}], "lowest_and_highest_added_atom_over_the_starting_top_Å": [-2.4, 2.04], "mean_distance_to_the_nearest_like_added_atom_Å": {"S": 3.24}, "the_surface's_atoms": [{"atoms": "6 Hf, bonded to 1 S of the added atoms", "rise_Å": 0.01, "Bader_charge_e": [2.7, 2.64], "change_of_Löwdin_charge_e": -0.08, "back_bonds_an_atom": {"before": 6.3, "kept": 5.3, "lost_in_the_exchange": 1.0}, "kept_back_bonds": {"to": "O", "length_Å": [2.121, 2.113], "ICOHP_eV": [-4.74, -4.82], "ICOBI": [0.568, 0.588]}}, {"atoms": "5 Hf, bonded to 3 S of the added atoms", "rise_Å": 0.01, "Bader_charge_e": [2.67, 2.49], "change_of_Löwdin_charge_e": -0.29, "back_bonds_an_atom": {"before": 6.0, "kept": 3.2, "lost_in_the_exchange": 2.8, "new": {"O": 0.2}}, "kept_back_bonds": {"to": "O", "length_Å": [2.136, 2.112], "ICOHP_eV": [-4.58, -4.68], "ICOBI": [0.575, 0.586]}}, {"atoms": "2 Hf, bonded to 5 S of the added atoms", "rise_Å": 0.93, "Bader_charge_e": [2.66, 2.23], "change_of_Löwdin_charge_e": -0.61, "back_bonds_an_atom": {"before": 5.0, "kept": 0.5, "broken": 0.5, "lost_in_the_exchange": 4.0}, "kept_back_bonds": {"to": "O", "length_Å": [2.217, 2.093], "ICOHP_eV": [-3.66, -4.72], "ICOBI": [0.442, 0.586]}}, {"atoms": "1 lifted Hf, bonded to 5 S of the added atoms", "rise_Å": 2.05, "Bader_charge_e": [2.67, 2.19], "change_of_Löwdin_charge_e": -0.58, "back_bonds_an_atom": {"before": 6.0, "kept": 0.0, "broken": 1.0, "lost_in_the_exchange": 5.0}}], "broken_back_bonds_in_the_cell": 2}, "levels_eV": {"about": "The edges are the highest filled and lowest empty levels on the mesh, from the vacuum over the top face. The whole slab's are often states of its untreated back, so the upper half's take only levels with a third or more of their weight above about the starting slab's middle, and can jump by 1 eV or more as a level crosses that share. They are a thin slab's, which may be surface states, and aren't the bulk's ionisation energy or electron affinity.", "edges": {"r²SCAN+rVV10": {"before": {"whole_slab": [-7.07, -2.8], "upper_half": [-7.07, -2.8]}, "after": {"whole_slab": [-6.76, -4.61], "upper_half": [-6.76, -4.61]}}, "HSE06": {"before": {"whole_slab": [-7.76, -2.43], "upper_half": [-7.76, -2.43]}, "after": {"whole_slab": [-7.15, -4.36], "upper_half": [-7.15, -4.36]}}}, "rise_of_the_vacuum_level_over_the_held_atoms'_potential": {"r²SCAN+rVV10": 1.49, "RPBE": 1.47, "rev-vdW-DF2": 1.33, "HSE06": 1.54}}, "other_structures": {"others_that_r²SCAN+rVV10_relaxed_to_within_0.01_to_0.2_eV_a_cell": 1, "some_with_other_sites_or_bonds (which needn't be the next lowest)": [{"r²SCAN+rVV10_energy_above_this_one_eV_a_cell": 0.1, "added_atoms": "5 S bonded to 3 Hf; 3 S bonded to 2 Hf; 3 S bonded to 3 Hf, with at least one of those over 0.6 Å above it; 1 S bonded to 5 Hf, with at least one of those over 0.6 Å above it. Broken bonds of the surface's own: 3. New ones: 3."}]}, "structure": {"about": "Relaxed in r²SCAN+rVV10, in Cartesian Å, and without its 42 deepest atoms.", "cell": [[11.045, 0.0, 0.0], [-0.301, 10.819, 0.0], [0.0, 0.0, 31.0]], "added": ["S 5.50 3.05 15.18", "S 2.61 6.38 14.42", "S 6.36 6.03 13.52", "S 2.78 2.69 13.47", "S 5.90 10.33 13.33", "S 10.21 6.67 12.65", "S 1.02 9.11 12.60", "S 6.95 2.57 12.02", "S 7.66 8.26 11.43", "S 3.93 5.04 11.38", "S 4.14 1.35 10.83", "S 3.44 8.10 10.74"], "others": ["Hf 4.31 4.76 13.85", "Hf 5.13 1.63 13.30", "Hf 1.77 6.69 12.20", "O 1.08 4.78 11.69", "Hf 7.75 0.13 11.42", "O 9.42 10.44 11.27", "O 1.23 1.12 11.21", "Hf 6.57 5.79 11.15", "Hf 1.90 3.02 11.13", "Hf 10.13 8.48 10.89", "Hf 2.11 10.28 10.72", "O 8.33 4.86 10.67", "Hf 10.38 5.12 10.66", "O 10.93 3.09 10.18", "O 8.71 1.62 10.16", "O 0.24 6.91 9.97", "Hf 10.61 1.00 9.95", "O 0.40 9.83 9.73", "O 6.54 10.44 9.72", "O 5.89 4.29 9.62", "Hf 7.61 3.16 9.51", "O 6.49 6.84 9.38", "O 2.15 3.82 9.19", "Hf 7.30 8.64 8.84", "O 9.28 8.10 8.81", "Hf 4.07 3.99 8.77", "O 2.86 10.19 8.64", "Hf 5.17 0.30 8.63", "O 10.35 5.03 8.62", "O 1.01 1.45 8.40", "O 4.11 6.08 8.28", "O 6.85 1.81 8.20", "Hf 3.39 7.98 8.18", "O 10.01 0.15 8.17", "O 5.19 9.05 8.17", "O 4.28 2.08 8.06", "O 7.73 4.50 7.96", "Hf 0.52 3.44 7.92", "Hf -0.15 6.86 7.83"]}, "notes_on_the_results": {"doubts": ["An added atom is bonded to a held one, so the slab is thin for this layer."]}, "run_times": ["r²SCAN+rVV10 relaxation of the starting surface in our DFT code, with other functionals' single points (93 atoms): 1,091 s on 16 vCPUs (AMD EPYC).", "r²SCAN+rVV10 relaxations of a gas in our DFT code, with other functionals' single points, 4 runs (2 to 3 atoms): 143 to 800 s each on 8 vCPUs (AMD EPYC).", "relaxations with the treatment undone, on the learned potential PET-MAD-S (1.6): 273 s on 16 vCPUs (AMD EPYC).", "HSE06 single points in our DFT code, from r²SCAN+rVV10's states (93 atoms): 49 s on one H200.", "basin hopping on the learned potentials PET-MAD-XS and PET-MAD-S (1.6), 2 runs (93 atoms): 2,199 to 2,665 s each on 16 vCPUs (AMD EPYC).", "random changes to structures, with no calculation, 2 runs: 5 to 6 s each on 4 vCPUs (Intel Xeon).", "relaxations with a learned potential, and not DFT, 2 runs (93 atoms): 23 to 24 s each on one shared H100.", "r²SCAN+rVV10 relaxations of a coverage's candidates in our DFT code, with other functionals' single points (93 atoms): 3,337 s on 16 vCPUs (AMD EPYC).", "HSE06 single points in our DFT code, from r²SCAN+rVV10's states (93 atoms): 2,679 s on 32 vCPUs (AMD EPYC 9755)."]}